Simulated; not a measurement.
{"formula": "Ho3Pt2Ga9", "space_group": "Immm", "property": "orbital make-up of the electronic states", "method": {"name": "r²SCAN, with Löwdin's projections of the states", "program": "our DFT code", "known_error": "In our tests on 61 crystals, our DFT code and VASP agreed within 0.05 eV on a centre and 1 point on a share nine times in ten, but another choice of orbitals often changes a share by 10 to 60% of itself, and typically moves a centre by 0.1 eV, or by 0.3 for an early metal's d and 0.7 for a metal's p."}, "notes": ["Our DFT code projects the states on free atoms' orbitals, made orthogonal by Löwdin's method, and our own script averages over energy, so counts and shares are approximate.", "A shell's centre is the mean energy of the middle 80% of its filled states, over all its element's atoms, and its marks are the means around their 10% and 90% points. Its count includes its share of the bonds, so a formally empty shell has one too.", "Energies are from the Fermi level, and states are counted down to −12 eV, or −17 for Ho 5d, Ga 4s and Ga 4p. A shell may have gaps between its marks, so its centre is a mean and needn't be a level. Weight in a distant band can pull a mark far out, and the centre too.", "Densities of states are of both spins, and are converged to about 5%, except beside narrow peaks and in dips. Those at the Fermi level are averaged over about 0.1 eV, so beside a steep edge they take in its tail.", "The rest of the states lies in shells that aren't named, such as most elements' outer s, or in no orbital, as between the atoms. Most metals' empty p shells aren't projected on, so their neighbours' counts and shares take in part of that weight.", "The d shell of Ho is wide enough to take in part of the neighbours' states, so its weight in the filled states and at the Fermi level can be too high.", "These states are calculated without spin–orbit coupling, which would split Pt 5d.", "The remaining notes are on the crystal's structure and ground state.", "Ho is calculated as trivalent, with its 4f electrons held in the core, so their moment and levels are left out. Its PAW file is pslibrary's, regenerated with an added f projector that was set by agreement with VASP.", "The ground state's values with spin–orbit coupling are our DFT code's without it, plus the changes that VASP finds in r²SCAN, since our DFT code can't add it with our PAW files that hold 4f electrons in the core."], "values": {"filled_shells": {"Ho 5d": {"electrons_per_atom": 2.2, "centre_eV": -2.74, "lower_mark_eV": -7.7, "upper_mark_eV": -0.4}, "Pt 5d": {"electrons_per_atom": 8.9, "centre_eV": -3.98, "lower_mark_eV": -5.8, "upper_mark_eV": -2.0}, "Ga 4s": {"electrons_per_atom": 1.0, "centre_eV": -7.13, "lower_mark_eV": -10.2, "upper_mark_eV": -2.3}, "Ga 4p": {"electrons_per_atom": 2.2, "centre_eV": -3.77, "lower_mark_eV": -8.5, "upper_mark_eV": -0.9}}, "states_at_the_fermi_level_per_eV_per_atom": 0.27, "mean_states_per_eV_per_atom_in_ranges_from_the_fermi_level": {"−1.5 to 0 eV": 0.39, "−0.3 to 0 eV": 0.28, "0 to 0.3 eV": 0.26, "0 to 1.5 eV": 0.28}, "shares_at_the_fermi_level_percent": {"Ho 5d": 40, "Ga 4p": 38, "Pt 5d": 9, "Ga 4s": 8, "the rest": 6}, "states_at_the_fermi_level_per_eV_per_atom_of_its_element": {"Ho 5d": 0.5, "Pt 5d": 0.17, "Ga 4s": 0.034, "Ga 4p": 0.16}}, "structure": {"cell": {"a": 4.165, "b": 9.944, "c": 12.193}, "sites": [["Ho", "2a", 0, 0, 0], ["Ho", "4i", 0, 0, 0.3233], ["Pt", "4h", 0, 0.2266, 0.5], ["Ga", "2d", 0.5, 0, 0.5], ["Ga", "8l", 0, 0.2799, 0.13], ["Ga", "8l", 0, 0.3754, 0.3317]], "relaxed_in": "r²SCAN", "starting_structure": "a calculated one from the Materials Project"}, "ground_state": {"method": "r²SCAN", "program": "our DFT code", "energy_above_hull_meV_per_atom": 15, "magnetic_order_without_4f_moments": "none"}, "notes_on_the_results": {"notes": ["Within 1.5 eV of the Fermi level the density of states, per eV and atom and averaged over about 0.1 eV, is highest (0.51) at −1.20 eV. Within 1.5 eV of the Fermi level it is lowest (0.24) at +1.00 eV."]}, "run_times": {"this_property": ["Our DFT code, r²SCAN single point with density of states (14 atoms, 9×9×9 k-mesh, 17×17×17 k-mesh for the density of states): 1.9 min on 16 vCPUs (AMD EPYC)."]}}